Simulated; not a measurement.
{"formula": "C20H10La2O18", "space_group": "P-1", "property": "Bader charges", "method": {"name": "r²SCAN+rVV10, with Bader's analysis of the density", "program": "our DFT code", "known_error": "In our tests on over 100 crystals, our DFT code's and VASP's mean charges of an element differed by 0.01 e in the median, and by about 0.3 e at most, in perchlorates, where our DFT code's match a calculation with all the electrons."}, "notes": ["Sites are numbered by element in the order of the structure's list, and are given only where an element's atoms differ by 0.05 e or more.", "A Bader charge is not an oxidation state: in a salt it's usually smaller, and in an alloy it also counts how the atoms share the space.", "Our own script averages the atoms' charges, and gives any maximum of the density on a bond between two like atoms of a non-metal or metalloid to those atoms.", "The remaining notes are on the crystal's structure and ground state.", "The gap in r²SCAN+rVV10 is typically 20 to 30% too narrow, by our tests."], "structure": {"cell": {"a": 6.408, "b": 9.372, "c": 9.532, "alpha": 88.87, "beta": 75.1, "gamma": 76.92}, "sites": [["La", "2i", 0.1446, 0.0592, 0.2793], ["H", "2i", -0.0185, 0.5709, 0.7436], ["H", "2i", 0.2882, 0.0007, 0.7836], ["H", "2i", 0.198, 0.5651, 0.3783], ["H", "2i", 0.2785, 0.0719, 0.6365], ["H", "2i", 0.3127, 0.338, 0.9013], ["C", "2i", 0.1672, 0.6191, 0.8518], ["C", "2i", 0.293, 0.2804, 0.4228], ["C", "2i", 0.3306, 0.5369, 0.4322], ["C", "2i", 0.3379, 0.5593, 0.9295], ["C", "2i", 0.3433, 0.7946, 0.4148], ["C", "2i", 0.391, 0.8188, 0.9724], ["C", "2i", 0.3942, 0.4082, 0.9465], ["C", "2i", 0.4005, 0.3916, 0.4657], ["C", "2i", 0.4278, 0.6456, 0.4651], ["C", "2i", 0.444, 0.6535, 0.9833], ["O", "2i", 0.0853, 0.5206, 0.8014], ["O", "2i", 0.1086, 0.7516, 0.8356], ["O", "2i", 0.1463, 0.3215, 0.3534], ["O", "2i", 0.1477, 0.8648, 0.4789], ["O", "2i", 0.1902, 0.0331, 0.7209], ["O", "2i", 0.2332, 0.8915, 0.068], ["O", "2i", 0.3504, 0.1482, 0.4524], ["O", "2i", 0.4546, 0.8394, 0.3024], ["O", "2i", 0.4853, 0.1272, 0.1291]], "relaxed_in": "r²SCAN+rVV10", "starting_structure": "a measured one from the Crystallography Open Database"}, "values": {"mean_charges_e": {"La": 2.34, "H": 0.43, "C": 0.69, "O": -1.27}, "charges_of_unlike_sites_e": {"H1": 0.67, "H2": 0.63, "H3": 0.09, "H4": 0.64, "H5": 0.13, "C1": 1.66, "C2": 1.71, "C3": 0.0, "C4": 0.01, "C5": 1.75, "C6": 1.81, "C7": 0.0, "C8": 0.0, "C9": -0.02, "C10": -0.01, "O1": -1.22, "O2": -1.26, "O3": -1.29, "O4": -1.29, "O5": -1.24, "O6": -1.27, "O7": -1.26, "O8": -1.26, "O9": -1.3}, "mean_basin_volumes_Å3": {"La": 17.7, "H": 3.5, "C": 8.0, "O": 15.9}}, "ground_state": {"method": "r²SCAN+rVV10", "program": "our DFT code", "energy_above_hull_meV_per_atom": 135, "magnetic_order": "none"}, "notes_on_the_results": {"notes": ["The basins leave out 4% of the cell, where the density is under 0.001 electrons per bohr³."]}, "run_times": {"this_property": ["Our DFT code, r²SCAN+rVV10 single point with Bader charges (50 atoms, 90 k-points): 51 s on 16 vCPUs (AMD EPYC)."]}}